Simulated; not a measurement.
{"step": "N2* → 2 N*", "face": "CoSi(100)", "about": "Part of a network of reactions for the thermal atomic layer deposition of CoSi on itself. The slab was cut from the crystal at rev-vdW-DF2's lattice (a = 4.419 Å), and is 7.5 Å thick, with its lowest 50% of atoms held and Co and Si outermost. In rev-vdW-DF2 it had the lowest surface energy, by only 1 to 3%, of 29 endings of 6 low-index faces that aren't polar, each in its smallest cell, at chemical potentials midway between those of the film's equilibria with its two neighbouring solids. In rev-vdW-DF2's tests of this slab with Cl, CO and an adatom, a finer k-mesh than the energies' moved an energy of adsorption by up to 0.008 eV (0.5%), a wider cell (where the site was the same) by 0.005 eV (0.3%), and more held layers by 0.01 eV (0.7%), where the percentages are of those energies' mean size. The clean slab has no moment in rev-vdW-DF2, but r²SCAN+rVV10 has a magnetic state that is 20 meV an atom lower, which isn't used.", "method": "Plane-wave PAW DFT in our DFT code. rev-vdW-DF2 made the structures and vibrations, from starts that learned potentials proposed, and r²SCAN+rVV10, optB88-vdW and RPBE are single points on those structures. optB88-vdW is close kin to rev-vdW-DF2, so their agreement shows little, and RPBE has no dispersion, so it binds large fragments too weakly. A star marks what is adsorbed. Each fragment is alone in its cell on a clean face, where a film that grows is crowded and rough. Energies are electronic, with no zero-point energy unless they say so. The slab is Co48Si48, with its lowest 48 atoms held, in a cell of 1.17 nm² by 22.5 Å, with a dipole correction. Its k-mesh is 2×2 shifted for structures and 3×3 for energies, which are extrapolated from a Gaussian smearing of 0.2 eV. Each energy had a search for lower electronic states. rev-vdW-DF2's also tested for a magnet, and the other methods have spin only where it found one. Wavenumbers are with the slab held still, so by the reduced mass the stretch of a bond to one of its atoms is too low, by up to about half where that atom is much the lighter. Reactants and products are each at their lowest found, and apart, from runs that aren't among those timed here. Free molecules and solids were relaxed in rev-vdW-DF2 too, in cells and meshes of their own, and each method has one cutoff for them and the slab. Atoms count as bonded within 1.22 times the sum of their covalent radii plus 0.1 Å, and hollows of different stacking aren't told apart.", "search": "The learned potential PET-MAD began 18 scans and 40 guesses with the bonds half made, and refined the lowest, which it also tried at 24 other places. Another learned potential climbed from 32 copies of the lowest tops. DFT tried 4 of the lowest paths, and a lower one may exist. Moves between sites and conformers are taken to be faster than the step. One calculator jumped between all these structures, which is the likely cause of any warning on its trajectory's energy.", "known_errors": ["Against 15 barriers of small molecules on Ru, Rh, Ir and NiAl, derived from measurements (three are those of functionals that match molecular beams, one of them RPBE), the mean absolute error was 0.41 eV (46% of the mean size) in rev-vdW-DF2, 0.50 (55%) in r²SCAN+rVV10, 0.35 (39%) in optB88-vdW and 0.16 (18%) in RPBE. On average rev-vdW-DF2 put the 7 from the gas 0.56 eV (77%) too low, the 5 splittings on the surface 0.29 eV (31%) too low and the 3 recombinations 0.28 eV (22%) too high. In rev-vdW-DF2, 29 differences between them of over 0.2 eV (0.87 on average) were 58% off, and 86% had the right sign. So rev-vdW-DF2 missed our pass mark (0.2 eV and 25%, with differences under 50% off and 85% right in sign). RPBE met it. Trends between faces are barely tested. No measured case had a halogen, a precursor or a large ligand, or was on Mo or a silicide.", "A random 162 steps were searched again on PET-MAD alone, about three times as hard and from another seed. In rev-vdW-DF2 its top was over 0.1 eV lower (about 14% of a typical barrier) in 24, and that much higher in 11. Only 10 of the lower ones were converged saddles that lead to the products, and those were at most 0.5 eV lower.", "As a test of the program alone, VASP made r²SCAN+rVV10 single points on the same structures for 1099 steps of smaller fragments without spin. Its barriers differed from our DFT code's by a mean 0.004 eV (0.6% of their mean size), and by at most 0.03."], "outcome": "The top is a saddle that was converged on DFT's forces, with a negative curvature along its mode. DFT relaxations from its two sides gave the structures before and after it. Those could stop at 0.05 eV/Å, so either may be a shelf and no true minimum.", "top_above_the_reactants_eV": {"rev-vdW-DF2": 2.61, "r²SCAN+rVV10": 2.65, "optB88-vdW": 2.6, "RPBE": 3.02, "range": "0.42 eV, 15% of their mean size (0.05 eV without RPBE)"}, "top_above_the_free_molecule_eV": {"rev-vdW-DF2": 1.6, "r²SCAN+rVV10": 1.54, "optB88-vdW": 1.62, "RPBE": 2.42, "range": "0.88 eV, 49% of their mean size (0.08 eV without RPBE)", "signs": "agree"}, "reaction_energy_eV": {"rev-vdW-DF2": 0.89, "r²SCAN+rVV10": 0.66, "optB88-vdW": 0.81, "RPBE": 1.34, "range": "0.68 eV, 74% of their mean size (0.23 eV without RPBE)", "signs": "agree"}, "rates": {"about": "By transition-state theory, at kT/h over the highest in free energy of the top and the two sides, with no tunnelling, diffusion or count of equivalent paths. Where two fragments meet, a constant is per site, and is to be multiplied by both coverages. The adsorbate's atoms vibrate harmonically on a rigid slab, with imaginary modes and those under 50 cm⁻¹ raised to that, which understates the entropy of what is loosely bound.", "°C": [200, 300, 400], "forward": {"rev-vdW-DF2_zero_point_change_to_the_top_eV": -0.06, "rev-vdW-DF2_prefactor_over_the_top_at_300_°C_per_s": "4.2e+11", "log10_rate_constant_per_s": {"rev-vdW-DF2": [-15.5, -10.8, -7.4], "r²SCAN+rVV10": [-15.9, -11.1, -7.7], "optB88-vdW": [-15.5, -10.8, -7.4], "RPBE": [-19.9, -14.4, -10.5], "range": [4.4, 3.6, 3.1], "range_without_RPBE": [0.4, 0.3, 0.3]}}, "backward": {"rev-vdW-DF2_zero_point_change_to_the_top_eV": -0.02, "rev-vdW-DF2_prefactor_over_the_top_at_300_°C_per_s": "4.7e+12", "log10_rate_constant_per_s": {"rev-vdW-DF2": [-5.4, -2.2, 0.0], "r²SCAN+rVV10": [-8.2, -4.6, -2.0], "optB88-vdW": [-6.2, -2.9, -0.6], "RPBE": [-5.0, -1.9, 0.3], "range": [3.2, 2.7, 2.3], "range_without_RPBE": [2.8, 2.4, 2.0]}}, "from_the_gas": {"about": "Of an ideal gas that is trapped at every collision, and then either leaves or takes this step, on 15 sites a nm².", "collisions_per_site_and_s_at_10_Pa": [15000.0, 14000.0, 13000.0], "log10_chance_per_collision": {"rev-vdW-DF2": [-20.9, -17.9, -15.7], "r²SCAN+rVV10": [-20.2, -17.3, -15.2], "optB88-vdW": [-21.1, -18.0, -15.8], "RPBE": [-29.6, -25.0, -21.8], "range": [9.4, 7.7, 6.6], "range_without_RPBE": [0.9, 0.7, 0.6]}}}, "in_rev-vdW-DF2": {"apart": {"N2*": "N to 1 Co", "N*": "N to 1 Co and 2 Si"}, "along_the_path": {"before": {"eV_against_the_top_on_the_structures_mesh": -1.83, "parting_N1–N2_Å": 1.13, "bonded": "N to 1 Co (×2)"}, "top": {"eV_against_the_top_on_the_structures_mesh": 0.0, "parting_N1–N2_Å": 1.87, "bonded": "N to 1 Co and 1 Si; N to 1 Co and 2 Si"}, "after": {"eV_against_the_top_on_the_structures_mesh": -1.45, "parting_N1–N2_Å": 2.99, "bonded": "N to 2 Co and 1 Si; N to 1 Co and 2 Si"}}, "at_the_top": {"bonds_to_the_slab_Å": {"N1–Co(s)": [1.77], "N1–Si(s)": [1.79], "N2–Si(s)": [1.79, 1.88], "N2–Co(s)": [1.99]}, "bader_charge_e": -2.54, "bader_charges_e": {"N1": -1.05, "N2": -1.49}, "work_function_eV": {"clean": 4.79, "with_it": 5.11}, "d_band_centre_of_the_bonded_atoms_when_clean_eV": -1.05, "largest_move_of_a_slab_atom_Å": 0.28, "wavenumbers_cm-1": "412i 309 451 492 571 616", "structure_Å": "N1 0.00 0.00 1.22; N2 -1.75 0.45 0.76; Si(s) 0.68 -1.21 0.10; Co(s) -0.12 1.20 -0.07; Si(s) -2.00 -0.63 -0.65; Si(s) -2.44 2.05 0.07"}}, "notes": ["No barrier was sought between the gas and its adsorbed state."], "notes_on_the_results": {"doubts": ["N* has a moment, but r²SCAN+rVV10 would make the whole slab a magnet. So that method ran without spin, and its energy includes rev-vdW-DF2's change with spin, of -0.01 eV."]}, "run_times": ["a search for a fragment's poses with the learned potential PET-MAD (98 atoms): 240 s on 16 vCPUs (AMD EPYC).", "a search for a step's saddles with the learned potential PET-MAD (98 atoms): 1,588 s on 16 vCPUs (AMD EPYC).", "rev-vdW-DF2 search for a saddle and its ends in our DFT code, with the learned potential PET-MAD choosing the steps, 2 runs (98 atoms): 833 to 1,228 s each on 16 vCPUs (AMD EPYC).", "rev-vdW-DF2 relaxation of a slab in our DFT code (96 atoms): 26 s on 16 vCPUs (AMD EPYC).", "rev-vdW-DF2 single point on a slab in our DFT code, with a search for lower electronic states, 3 runs (96 to 98 atoms): 20 to 554 s each on 16 vCPUs (AMD EPYC).", "r²SCAN+rVV10 single point on a slab in our DFT code, with a search for lower electronic states, 2 runs (96 to 98 atoms): 140 to 289 s each on 16 vCPUs (AMD EPYC).", "optB88-vdW single point on a slab in our DFT code, with a search for lower electronic states, 2 runs (96 to 98 atoms): 38 to 63 s each on 16 vCPUs (AMD EPYC).", "RPBE single point on a slab in our DFT code, with a search for lower electronic states, 2 runs (96 to 98 atoms): 33 to 49 s each on 16 vCPUs (AMD EPYC).", "searches for saddles and their ends with a learned potential, and not DFT (98 atoms): 12 s on one shared H100.", "rev-vdW-DF2 force constants of an adsorbate by finite differences in our DFT code (98 atoms): 182 s on 16 vCPUs (AMD EPYC)."]}